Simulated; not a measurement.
{"formula": "SrSn5Se6", "space_group": "C2/m", "property": "orbital make-up of the electronic states", "method": {"name": "r²SCAN+rVV10, with Löwdin's projections of the states", "program": "our DFT code", "known_error": "In our tests on 61 crystals, our DFT code and VASP agreed within 0.05 eV on a centre and 1 point on a share nine times in ten, but another choice of orbitals often changes a share by 10 to 60% of itself, and typically moves a centre by 0.1 eV, or by 0.3 for an early metal's d and 0.7 for a metal's p."}, "notes": ["Our DFT code projects the states on free atoms' orbitals, made orthogonal by Löwdin's method, and our own script averages over energy, so counts and shares are approximate.", "A shell's centre is the mean energy of the middle 80% of its filled states, over all its element's atoms, and its marks are the means around their 10% and 90% points. Its count includes its share of the bonds, so a formally empty shell has one too.", "Energies are from the valence-band top, and states are counted down to −17 eV. A shell may have gaps between its marks, so its centre is a mean and needn't be a level. Weight in a distant band can pull a mark far out, and the centre too.", "The shares of the highest filled and the lowest empty state are means over any states that are degenerate with them. Those within 0.3 eV can differ, since a flatter band nearby can outweigh that state.", "The rest of the states lies in shells that aren't named, such as most elements' outer s, or in no orbital, as between the atoms. Most metals' empty p shells aren't projected on, so their neighbours' counts and shares take in part of that weight.", "The empty d shell of Sr is projected on for the shares, and not for the counts.", "The d shell of Sr is wide enough to take in part of the neighbours' states, so its weight in the filled states can be too high.", "These states are calculated without spin–orbit coupling, which would split Se 4p and Sn 5p."], "caution": "The crystal's structure or ground state is in some doubt; see the notes after the results.", "values": {"filled_shells": {"Sn 5s": {"electrons_per_atom": 1.9, "centre_eV": -6.24, "lower_mark_eV": -8.9, "upper_mark_eV": -1.1}, "Sn 5p": {"electrons_per_atom": 1.7, "centre_eV": null, "lower_mark_eV": null, "upper_mark_eV": -1.8}, "Se 4p": {"electrons_per_atom": 4.7, "centre_eV": -3.27, "lower_mark_eV": -6.3, "upper_mark_eV": -1.3}}, "shares_within_0.3_eV_of_the_valence_band_top_percent": {"Se 4p": 46, "Sn 5s": 33, "Sn 5p": 11, "Sr 4d": 4, "the rest": 5}, "shares_within_0.3_eV_of_the_conduction_band_bottom_percent": {"Sn 5p": 71, "Se 4p": 8, "Sn 5s": 2, "the rest": 19}, "shares_of_the_highest_filled_state_percent": {"Se 4p": 49, "Sn 5s": 35, "Sr 4d": 5, "Sn 5p": 5, "the rest": 6}, "shares_of_the_lowest_empty_state_percent": {"Sn 5p": 78, "Se 4p": 1, "the rest": 22}}, "structure": {"cell": {"a": 7.409, "b": 12.823, "c": 7.404, "beta": 109.45}, "sites": [["Sr", "2a", 0, 0, 0], ["Sn", "2d", 0, 0.5, 0.5], ["Sn", "4g", 0, 0.3336, 0], ["Sn", "4h", 0, 0.1654, 0.5], ["Se", "4i", 0.2559, 0, 0.7498], ["Se", "8j", 0.2463, 0.3305, 0.7471]], "relaxed_in": "r²SCAN+rVV10", "starting_structure": "a calculated one from the Alexandria database"}, "ground_state": {"method": "r²SCAN+rVV10", "program": "our DFT code", "energy_above_hull_meV_per_atom": 57, "magnetic_order": "none"}, "notes_on_the_results": {"notes": ["Part of Sn 5p lies far down, among the s bands, which pull its lower mark down to −12.7 eV, and can pull its centre too, which comes out at −4.58 eV, so neither is given as a value.", "The remaining notes are on the crystal's structure and ground state.", "In r²SCAN+rVV10, a gap as narrow as this crystal's is often half the real one, or less."]}, "run_times": {"this_property": ["Our DFT code, r²SCAN+rVV10 single point with density of states, 2 runs (12 atoms, 5×5×5 k-mesh, 648-point k-mesh for the density of states): 46 to 48 s each on 16 vCPUs (AMD EPYC).", "Of these, the runs added for the analysis of the shells (methods run: r²SCAN+rVV10) used 12 vCPU-minutes.", "Of these, the runs added for the analysis of the band edges (methods run: r²SCAN+rVV10) used 13 vCPU-minutes.", "A calculation may also rest on runs that weren't added for it."]}}